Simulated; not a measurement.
{"formula": "CaCN2", "space_group": "R-3m", "property": "Seebeck coefficient against doping and temperature", "of": {"carriers": "holes"}, "method": {"name": "Boltzmann equation at a constant relaxation time, on r²SCAN's bands with spin–orbit coupling", "program": "The DFT code and BoltzTraP2 26.3.1"}, "notes": ["BoltzTraP2 interpolated the bands from 174 k-points that symmetry leaves distinct, and misses further points near the edges by about 1 meV.", "Each mass is that of one parabolic band with as many holes and the same conductivity or Seebeck coefficient.", "The values without an axis are for grains of all orientations side by side.", "While one sign of carrier conducts, the coefficient depends on how the relaxation time changes with energy, and not on its length. The second set of values has scattering in proportion to the density of states, which in doped crystals missed measurements by more, nearly always falling short, and sometimes had the wrong sign.", "Doping only moves the Fermi level in the static crystal's bands, which is crude at 10²¹ per cm³. Phonon drag and polarons are left out, and whether the crystal can be so doped or so heated isn't calculated.", "The remaining notes are on the crystal's structure and ground state.", "The gap in r²SCAN is typically 20 to 30% too narrow, by our tests."], "caution": "Some of these results are doubtful; see the notes after them.", "structure": {"cell": {"a": 3.683, "c": 14.795}, "sites": [["Ca", "3a", 0, 0, 0], ["C", "3b", 0, 0, 0.5], ["N", "6c", 0, 0, 0.417]], "relaxed_in": "r²SCAN", "starting_structure": "a measured one from the Crystallography Open Database"}, "values": {"net_doping_per_cm3": [1e+18, 1e+19, 1e+20, 1e+21], "seebeck_coefficient_microvolt_per_K": {"300 K": [578, 381, 194, 61], "600 K": [674, 476, 282, 116], "900 K": [733, 535, 339, 161]}, "seebeck_coefficient_with_scattering_by_density_of_states_microvolt_per_K": {"300 K": [508, 314, 142, 30], "600 K": [610, 412, 221, 63], "900 K": [664, 466, 271, 95]}, "seebeck_coefficient_by_axis_microvolt_per_K": {"a": {"300 K": [581, 384, 197, 63], "600 K": [677, 479, 285, 119], "900 K": [738, 540, 344, 167]}, "c": {"300 K": [576, 379, 192, 61], "600 K": [672, 474, 280, 114], "900 K": [730, 532, 336, 157]}}, "conductivity_over_relaxation_time_1e18_per_ohm_m_s": {"300 K": [0.026, 0.26, 2.6, 23], "600 K": [0.024, 0.24, 2.4, 22], "900 K": [0.022, 0.22, 2.2, 20]}, "conductivity_over_relaxation_time_by_axis_1e18_per_ohm_m_s": {"a": {"300 K": [0.016, 0.16, 1.6, 14], "600 K": [0.015, 0.15, 1.5, 14], "900 K": [0.014, 0.14, 1.4, 13]}, "c": {"300 K": [0.047, 0.47, 4.6, 40], "600 K": [0.043, 0.43, 4.3, 38], "900 K": [0.039, 0.39, 3.8, 35]}}, "fermi_level_below_the_valence_band_top_eV": {"300 K": [-0.1, -0.04, 0.03, 0.18], "600 K": [-0.27, -0.15, -0.02, 0.16], "900 K": [-0.46, -0.28, -0.1, 0.13]}, "conductivity_mass_in_electron_masses": {"300 K": [1.1, 1.1, 1.1, 1.2], "600 K": [1.2, 1.2, 1.2, 1.3], "900 K": [1.3, 1.3, 1.3, 1.4]}, "seebeck_mass_in_electron_masses": {"300 K": [1.9, 1.9, 2.0, 2.1], "600 K": [2.0, 2.0, 2.0, 2.2], "900 K": [2.1, 2.1, 2.1, 2.3]}, "highest_power_factor_over_relaxation_time_1e10_W_per_m_K2_s": {"300 K": 11, "600 K": 30, "900 K": 52}, "doping_at_that_power_factor_per_cm3": {"300 K": 2e+20, "600 K": 7e+20, "900 K": 1e+21}, "seebeck_coefficient_at_that_power_factor_microvolt_per_K": {"300 K": 135, "600 K": 134, "900 K": 161}, "gap_of_these_bands_eV": 3.98}, "ground_state": {"method": "r²SCAN", "program": "dft", "energy_above_hull_meV_per_atom": 0, "magnetic_order": "none"}, "notes_on_the_results": {"notes": ["The bands have a gap of 3.98 eV, against a gap of 3.99 eV without spin–orbit coupling.", "Within 0.3 eV of their top, the valence bands have maxima at the zone-boundary point k = (0, 0, 1.5) (one valley) and at the zone-boundary point k = (0, 0, 1.5) (one valley, 0.02 eV lower). Here k is in the reciprocal axes of the conventional cell. Valleys with a barrier of under 15 meV between them count as one.", "The highest power factor is sought among the dopings of 10¹⁷ to 10²¹ per cm³ that give the coefficient the carriers' own sign, and leave the Fermi level within 0.5 eV of the gap. At 900 K it is still rising at one of those limits."], "on_the_method": {"known_error": "In our only tests with gaps over 1 eV in r²SCAN, on three oxides and TiCoSb, whose gaps reach 2.2 eV, it fell short of all 14 measured coefficients, typically by a third."}}, "run_times": {"this_property": ["r²SCAN+SOC single point with band energies, 3 runs (4 atoms, 196 k-points): from 6 s (bands at 27 k-points) to 15 s (bands at 107 k-points) on 4 vCPUs (AMD EPYC), summing to 31 s.", "BoltzTraP2, band interpolation and Boltzmann transport (4 atoms, 5 bands, 174 irreducible k-points): 12 s on 4 vCPUs (AMD EPYC).", "BoltzTraP2, band interpolation and search for valleys (4 atoms, 5 bands, 174 irreducible k-points): 7 s on 4 vCPUs (AMD EPYC).", "Together these used 3.3 vCPU-minutes."]}}